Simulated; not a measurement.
{"formula": "Rb2MgO2", "space_group": "Ibam", "property": "spin–orbit splittings at the band edges", "method": {"name": "r²SCAN with spin–orbit coupling", "program": "dft", "known_error": "In our tests on 11 semiconductors with no atom heavier than tellurium, r²SCAN's split-off energies were typically 5% under the measured ones (in Carrier and Wei, arXiv:cond-mat/0403409), while its gaps are usually too narrow, and its spin splittings have had only one test against measurement (Sakano et al., arXiv:1205.3005)."}, "notes": ["The bands, and so the gap, were made self-consistent with spin–orbit coupling, with no atom moved.", "The crystal has an inversion, which with time reversal keeps every level twofold, so no band's spins are split.", "Coordinates of k are in the reciprocal axes of the conventional cell.", "The remaining notes are on the crystal's structure and ground state.", "The gap in r²SCAN is typically 20 to 30% too narrow, by our tests."], "values": {"r²SCAN_gap_without_the_coupling_eV": 3.18, "r²SCAN_gap_with_the_coupling_eV": 3.18, "valence_top_at": "zone-boundary point k = (0, 1, 0)", "conduction_bottom_at": "Γ", "valence_spin_splitting_meV": 0, "valence_spin_splitting_coefficient_α_eV_Å": 0, "conduction_spin_splitting_meV": 0, "conduction_spin_splitting_coefficient_α_eV_Å": 0}, "structure": {"cell": {"a": 6.291, "b": 10.967, "c": 5.494}, "sites": [["Rb", "8j", 0.1396, 0.345, 0], ["Mg", "4a", 0, 0, 0.25], ["O", "8j", 0.1694, 0.0908, 0]], "relaxed_in": "r²SCAN", "starting_structure": "a calculated one from the Materials Project"}, "ground_state": {"method": "r²SCAN", "program": "dft", "energy_above_hull_meV_per_atom": 3, "magnetic_order": "none"}, "notes_on_the_results": {"notes": ["Without the coupling, neither edge is a threefold level that lies clear of the other bands, so no split-off energy is given.", "The remaining notes are on the crystal's structure and ground state.", "The crystal's relaxation began in space group Pbcn with 20 atoms in the primitive cell, and ended within 0.03 Å of the higher symmetry of space group Ibam."]}, "run_times": {"this_property": ["r²SCAN+SOC single point with band energies (10 atoms, 72 k-points, with a search for the band edges over many further k-points): 21 s on 16 vCPUs (Intel Xeon)."]}}